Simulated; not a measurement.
{"material": "amorphous Mo₇₇Si₂₃", "nominal_atomic_percent": {"Mo": 77.0, "Si": 23.0}, "how_its_cells_were_made": "The learned potential PET-MAD-S 1.6 cooled 6 melts of about 100 atoms (starting temperature 2300 to 2700 K) at 25 to 30 K/ps, with its pressure corrected to DFT's, to 45% of their starting temperature, and then to 300 K in a few ps. VASP, in r²SCAN at one k-point, without spin, then relaxed each glass's atoms and volume at 0 K. So fast a quench leaves more disorder than a real glass has, and the composition may really crystallise or unmix.", "cells": 6, "density": {"method": "The volume that VASP's r²SCAN gave after the learned potential's quench.", "known_error": "Against 31 measured amorphous metals it was 3% high on average, and its root-mean-square error in a change was 9%.", "g_per_cm3": 8.78}, "resistivity": {"method": "Calculated by the Kubo–Greenwood formula, in r²SCAN without spin, by our plane-wave PAW DFT code, at 500 eV on a shifted 3×3×3 mesh. The formula's delta function is broadened to a half-width of 0.1 eV at 1/e of its height. The cells' conductivities are averaged over the axes and then over the cells. The structure is VASP's relaxed one, with no thermal motion, so the temperature enters only by the Fermi function. Spin–orbit coupling, localisation beyond the cell, and a real sample's impurities, voids and surfaces are left out.", "known_error": "It narrowly missed our bar on 93 measured amorphous metals with under 40% of Mn, Fe and Co. It was about 10% low on average, and the root-mean-square error of the logarithm was 26% (32% among films), against 53% for one constant. By a split made afterwards, the 71 that are based on transition metals give 21% against 28%, with 83% of clearly different pairs in the right order, where our bar is 85%. All ten that measure over 300 µΩ cm came out at 0.4 to 0.7 of that. Only one of the 93 held nitrogen, and none was a boride or phosphide of an early transition metal.", "numerical_tests": "In tests on other cells, a 4×4×4 mesh moved seven resistivities by −2 to +7%. In PBEsol, 200 atoms moved three glasses' by about 1%, and raised a better conductor's by 19%. Our own sum on VASP's matrix elements agreed within 3% in three cells, in r²SCAN and PBEsol.", "cautions": ["Some of these results are doubtful; see the notes after them."], "at_300_k_microohm_cm": 141.0, "its_standard_error_over_the_cells": 4.0, "by_cell_microohm_cm": {"1": 132.0, "2": 150.0, "3": 131.0, "4": 145.0, "5": 153.0, "6": 136.0}, "at_other_broadenings_microohm_cm": {"0.05 eV": 144.0, "0.2 eV": 137.0, "0.4 eV": 130.0}, "notes_on_the_results": {"cautions": ["In cells 1, 2, 4 and 5, the program found no broadening at which the conductivity is level at 300 K.", "Among the checked alloys that were calculated at 100 to 200 µΩ cm, one constant did as well as this method (22%), so a small difference from another such alloy may not be real."]}}, "thermal_conductivity": {"method": "The electrons' part is from the same Kubo–Greenwood sums, in r²SCAN without spin, by our plane-wave PAW DFT code. The vibrations' part is by the harmonic theory of Allen and Feldman, in r²SCAN without spin, by our plane-wave PAW DFT code. That relaxed the atoms of cells 1 and 2 again, and found the force constants by perturbation theory, at 500 eV and Γ with the levels smeared by 0.2 eV. They were interpolated to 4×4×4 wavevectors, and the theory's delta function was given a standard deviation of 0.61 meV. The structure is frozen at every temperature. Anharmonicity and the long free paths of sound waves are left out.", "known_error": "It failed our check on 17 totals from laboratories, with a root-mean-square error of the logarithm of 44%, against 42% for a guess from one resistivity for all. Without one paper's three Fe–Sn films, whose values are indirect, those are 27 and 39%. By a split made afterwards, the seven non-magnetic ones, all bulk glasses of Zr or Pd, give 9 and 15%, but are too few to judge by. The electrons' part has the resistivity's error. In five non-magnetic glasses the vibrations' part was 0.4 to 0.8 of what the measured total leaves after the Wiedemann–Franz law. Only room temperature was compared.", "total_at_300_k_w_per_m_k": 6.04, "electrons_part_at_300_k_w_per_m_k": 5.33, "their_lorenz_number_v2_per_k2": 2.5e-08, "vibrations_part_at_300_k_w_per_m_k": 0.71, "total_by_temperature_w_per_m_k": {"100 K": 2.26, "150 K": 3.24, "200 K": 4.18, "250 K": 5.11, "300 K": 6.04, "400 K": 7.9, "500 K": 9.78, "600 K": 11.7}}, "thermopower": {"method": "The same Kubo–Greenwood sums, in r²SCAN without spin, by our plane-wave PAW DFT code.", "known_error": "It isn't converged in the mesh or the broadening, and halving or doubling that flipped its sign in about a third of 270 alloys. In three papers' nine glasses, eight of them based on Ca or Ga, its sign was right, and its root-mean-square error was 4 µV/K, against 6 for guessing zero. It didn't follow their changes with composition.", "at_300_k_microvolt_per_k": 0.3, "its_standard_error_over_the_cells": 2.0, "at_other_broadenings_microvolt_per_k": {"0.05 eV": 0.0, "0.2 eV": -0.9}}, "density_of_states": {"method": "Our sums over the same levels, in r²SCAN without spin, by our plane-wave PAW DFT code, each broadened by exp(−x²/s²) with s = 0.15 eV, and counting both spins.", "known_error": "It wasn't checked against measurements. A measured Sommerfeld coefficient is larger than the bare one, by the electrons' coupling to vibrations and spins.", "at_the_fermi_level_per_ev_and_atom": 0.67, "bare_sommerfeld_coefficient_mj_per_k2_and_mole_of_atoms": 1.6, "by_depth_below_the_fermi_level_per_ev_and_atom": {"0.5 eV": 0.73, "1 eV": 0.81, "1.5 eV": 0.91, "2 eV": 1.01, "2.5 eV": 1.09, "3 eV": 1.1, "3.5 eV": 1.01, "4 eV": 0.86, "4.5 eV": 0.74, "5 eV": 0.62, "5.5 eV": 0.5, "6 eV": 0.41, "6.5 eV": 0.02, "7 eV": 0.0, "7.5 eV": 0.0, "8 eV": 0.02}}, "thermodynamics": {"method": "Our harmonic sums over the modes of cells 1 and 2, in r²SCAN without spin, by our plane-wave PAW DFT code, at constant volume and with no part for electrons or spins.", "known_error": "They weren't checked against measurements. They leave out anharmonicity, expansion, the glass transition and the configurational entropy.", "heat_capacity_j_per_g_k": {"100 K": 0.168, "150 K": 0.224, "200 K": 0.254, "250 K": 0.272, "300 K": 0.282, "400 K": 0.294, "500 K": 0.3, "600 K": 0.303}, "vibrational_entropy_at_300_k_j_per_k_and_mole_of_atoms": 29.6, "zero_point_energy_mev_per_atom": 38.3}, "run_times": ["r²SCAN ground state and Kubo–Greenwood sums in our DFT code, 6 runs (100 atoms): 185 to 220 s each on 16 vCPUs (AMD EPYC).", "r²SCAN relaxation, perturbation theory and Allen–Feldman sums in our DFT code, 2 runs (100 atoms): 651 to 772 s each on 16 vCPUs (AMD EPYC)."]}